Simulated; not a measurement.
{"material": "amorphous Fe₅₄Co₂₄B₂₂", "nominal_atomic_percent": {"B": 22.0, "Co": 24.0, "Fe": 54.0}, "how_its_cells_were_made": "The learned potential PET-OMat-S 1.0 cooled 4 melts of about 100 atoms (starting temperature 2600 to 2800 K) at 71 to 77 K/ps, with its pressure corrected to DFT's, to 45% of their starting temperature, and then to 300 K in a few ps. VASP, in r²SCAN at one k-point, with collinear spin from a ferromagnetic start, then relaxed each glass's atoms and volume at 0 K. So fast a quench leaves more disorder than a real glass has, and the composition may really crystallise or unmix.", "cell": "Number 3 of 4. One cell's values scatter about the glass's.", "atoms_in_the_cell": {"B": 22, "Co": 24, "Fe": 54}, "structure": {"method": "A learned potential's quench, relaxed in r²SCAN by VASP.", "cubic_cell_side_angstrom": 10.052, "positions_angstrom": {"B": [[1.33, 0.14, 6.26], [4.27, 8.82, 7.32], [4.87, 1.41, 9.55], [4.54, 9.87, 4.35], [0.57, 5.22, 4.46], [1.5, 2.34, 0.55], [7.23, 8.29, 5.78], [6.1, 2.55, 2.62], [8.55, 2.05, 0.74], [9.24, 9.39, 9.48], [9.64, 6.62, 4.9], [5.41, 6.19, 9.31], [5.96, 7.92, 9.81], [2.42, 4.91, 5.69], [7.89, 2.39, 5.17], [8.55, 6.3, 8.81], [7.78, 9.52, 2.85], [1.71, 1.11, 9.37], [1.31, 9.35, 2.15], [3.33, 8.73, 0.7], [9.31, 5.0, 1.12], [4.56, 6.92, 3.63]], "Co": [[2.11, 3.85, 3.89], [3.64, 5.5, 2.44], [2.7, 3.57, 1.61], [3.5, 1.4, 3.62], [7.03, 3.84, 4.0], [9.61, 3.06, 4.03], [0.46, 0.14, 8.1], [8.5, 3.24, 7.21], [4.76, 4.51, 7.97], [9.53, 1.31, 6.2], [3.54, 3.07, 5.71], [4.53, 3.54, 3.34], [2.65, 0.5, 1.06], [5.07, 9.67, 0.71], [8.35, 1.29, 8.89], [7.04, 1.46, 6.8], [7.85, 8.04, 9.33], [1.8, 6.55, 8.77], [7.01, 7.93, 1.75], [2.17, 7.13, 1.28], [9.87, 6.63, 0.24], [8.47, 3.96, 9.59], [5.86, 0.38, 2.79], [2.02, 1.82, 7.35]], "Fe": [[3.6, 8.74, 2.78], [9.8, 0.06, 3.51], [3.47, 5.33, 9.85], [1.49, 1.71, 4.96], [6.01, 7.57, 7.51], [9.41, 8.46, 1.59], [7.65, 3.83, 1.76], [3.22, 2.71, 9.39], [6.2, 3.73, 6.19], [5.75, 9.66, 6.12], [8.73, 5.73, 2.98], [3.46, 0.42, 6.03], [8.12, 9.43, 7.38], [6.38, 6.3, 5.38], [4.37, 1.98, 1.49], [2.32, 4.35, 7.76], [4.8, 7.1, 1.3], [5.62, 1.81, 4.76], [7.99, 1.65, 2.92], [3.69, 6.4, 7.07], [1.12, 4.56, 10.05], [2.17, 8.5, 7.2], [9.99, 3.16, 1.66], [8.43, 6.92, 6.69], [1.39, 8.82, 9.85], [2.53, 6.52, 4.28], [8.32, 7.88, 4.0], [2.02, 9.31, 4.44], [9.98, 7.8, 8.18], [7.77, 0.13, 4.87], [5.45, 4.32, 0.71], [1.37, 1.59, 2.65], [9.87, 5.11, 7.92], [6.52, 1.9, 0.69], [6.17, 5.73, 2.89], [8.62, 4.84, 5.49], [3.39, 0.1, 8.74], [1.06, 6.38, 6.29], [4.06, 8.04, 5.33], [0.09, 0.74, 0.7], [5.97, 9.89, 8.6], [0.75, 3.65, 6.14], [9.93, 8.72, 5.79], [0.69, 7.61, 3.36], [7.34, 5.98, 0.53], [7.77, 10.05, 0.85], [0.33, 2.63, 8.75], [6.03, 8.37, 3.89], [3.94, 7.8, 9.11], [7.05, 5.27, 7.95], [6.43, 2.88, 8.66], [1.03, 5.35, 2.34], [4.68, 1.87, 7.44], [4.4, 5.17, 4.98]]}}, "density": {"method": "The volume that VASP's r²SCAN gave after the learned potential's quench.", "known_error": "Against 31 measured amorphous metals it was 3% high on average, and its root-mean-square error in a change was 9%.", "g_per_cm3": 7.63}}